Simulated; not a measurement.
{"formula": "Li3Y(BO3)2", "space_group": "P2_1/c", "property": "band gap under pressure", "method": {"name": "r²SCAN, from cells of slightly less and more volume with the shape and atoms relaxed, at 0 K", "program": "dft", "known_error": "In our tests of r²SCAN on nine mostly stiff crystals without moments, the gap's dE/d ln V was on average 1.0 eV from the measured one and its dE/dP 7 meV per GPa, though a soft crystal's error per GPa can be many times that."}, "notes": ["The remaining notes are on the crystal's structure and ground state.", "The gap in r²SCAN is typically 20 to 30% too narrow, by our tests."], "structure": {"cell": {"a": 8.618, "b": 6.38, "c": 9.989, "beta": 116.78}, "sites": [["Li", "4e", 0.1027, 0.2452, 0.4791], ["Li", "4e", 0.2065, 0.56, 0.1666], ["Li", "4e", 0.3356, 0.7209, 0.5403], ["Y", "4e", 0.3186, 0.0268, 0.3008], ["B", "4e", 0.0401, 0.6621, 0.8208], ["B", "4e", 0.4457, 0.1708, 0.1075], ["O", "4e", 0.0927, 0.7084, 0.7119], ["O", "4e", 0.121, 0.2107, 0.6921], ["O", "4e", 0.1629, 0.5573, 0.9467], ["O", "4e", 0.2941, 0.0612, 0.0604], ["O", "4e", 0.4431, 0.6781, 0.2405], ["O", "4e", 0.4889, 0.2123, 0.5142]], "relaxed_in": "r²SCAN", "starting_structure": "a calculated one from the Materials Cloud three-dimensional crystals database, as copied in the data set Massive Atomic Diversity"}, "values": {"gap_slope_with_pressure_meV_per_GPa": 63.9, "gap_slope_with_log_volume_eV": -5.57, "least_direct_gap_slope_with_log_volume_eV": -5.67, "hydrostatic_bulk_modulus_GPa": 87.2}, "ground_state": {"method": "r²SCAN", "program": "dft", "energy_above_hull_meV_per_atom": 0, "band_gap_eV": 5.83, "magnetic_order": "none"}, "notes_on_the_results": {"notes": ["With 2% less and more volume (steps of 0.02 in ln V), and the shape and atoms relaxed, the pressure changes by +1.82 and −1.67 GPa, which is a bulk modulus of 87.2 GPa. Each 1% of volume changes a by 0.19%, b by 0.48% and c by 0.27%, and the angles too.", "The r²SCAN gap changes by +112 meV when squeezed and by −111 meV when stretched, so dE/d ln V is −5.57 eV and dE/dP is 63.9 meV per GPa.", "The least direct gap changes by +114 meV when squeezed and by −113 meV when stretched, so its dE/d ln V is −5.67 eV and its dE/dP is 64.9 meV per GPa."]}, "run_times": {"this_property": ["r²SCAN relaxation in a fixed cell, 7 runs (48 atoms, 84 k-points): from 28 s (3 steps) to 55 s (6 steps) on 16 vCPUs (AMD EPYC), summing to 5.0 min.", "r²SCAN single point with band energies, 3 runs (48 atoms, 24 k-points, bands at 37 k-points): 12 to 15 s each on 16 vCPUs (AMD EPYC), summing to 41 s.", "Together these used 92 vCPU-minutes."]}}